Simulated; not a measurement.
{"series": "on several surfaces: first SiH₂Me₂ binds at X–H and loses H as H₂; and in this step NH₃ replaces the grafted group's H with NH₂, releasing H₂", "what_changes": "the surface", "about": "These values are gathered from the members' own records, and the series may have further members that aren't given here. A pair of members is compared in the methods that have both. The methods disagree on it if two put it in opposite orders, each by more than any stated margin, and it's otherwise too close to tell if one is within that margin. Signs are counted likewise. A percentage is null where the mean size is within the margin. Agreement between methods doesn't show that they're right.", "quantities": [{"quantity": "the barrier from the lowest earlier minimum on the surface to the saddle, in eV", "methods_and_checks": [{"for": ["α-cristobalite SiO₂(101) with 4.9 single silanols per nm²"], "about": "Plane-wave PAW DFT on slabs in VASP 6.6.1, with no zero-point terms. A learned potential proposed the structures, r²SCAN+rVV10 converged them, and any other method is a single point on those. This sort of step missed our check against measurements. Against 4 measured apparent activation energies, of silanes with silica's OH and of water with Al–CH₃, with zero-point terms added, r²SCAN+rVV10 was off by 0.27 eV on average (31% of their mean size), and too low in 2. On the same structures the error was 0.26 eV (30%) in HSE06-D3(BJ), 0.28 eV (33%) in rev-vdW-DF2, 0.48 eV (56%) in RPBE. Of 5 differences over 0.3 eV between those cases, r²SCAN+rVV10 had the right sign in 3, and was off by 0.45 eV (55%) on average. One reference was measured in supercritical CO₂, and one is our slope through two measured rates. No barrier of a metal precursor, or on a nitride, was checked. As a rough test of energies, one molecule's ligand exchanges in r²SCAN+rVV10 released this share of a whole cycle's measured heat, which includes the film's condensation: 72% for Al₂O₃. These checks, and any counts of repeated searches, are from calculations in our DFT code, another code. On our DFT code's structures for 81 cases, VASP's barriers and energies differed from that code's by a mean 0.016 eV in r²SCAN+rVV10 (1.4% of their mean size), by 0.009 eV or less in HSE06-D3(BJ) and RPBE (under 1%), and by 0.031 eV in rev-vdW-DF2 (3%). In the 38 quickest of 64 cases that were repeated whole, r²SCAN+rVV10's values differed by a median 0.013 eV (1%). But three of those searches ended with another path or site, and had values up to fourfold, or 1.5 eV, apart. RPBE has no dispersion term, so can put a state that dispersion binds, as it does a large adsorbed molecule, far too high. The methods' agreement is therefore also counted without it. A value “on a cluster” is a hybrid's on the slab, corrected to the named method on a cluster that is cut from it, and so isn't independent of that hybrid's."}, {"for": ["β-Si₃N₄(0001) with 6.0 NH₂ and 6.0 NH per nm²"], "about": "Plane-wave PAW DFT on slabs in VASP 6.6.1, with no zero-point terms. A learned potential proposed the structures, r²SCAN+rVV10 converged them, and any other method is a single point on those. This sort of step missed our check against measurements. Against 4 measured apparent activation energies, of silanes with silica's OH and of water with Al–CH₃, with zero-point terms added, r²SCAN+rVV10 was off by 0.27 eV on average (31% of their mean size), and too low in 2. On the same structures the error was 0.26 eV (30%) in HSE06-D3(BJ), 0.28 eV (33%) in rev-vdW-DF2, 0.48 eV (56%) in RPBE. Of 5 differences over 0.3 eV between those cases, r²SCAN+rVV10 had the right sign in 3, and was off by 0.45 eV (55%) on average. One reference was measured in supercritical CO₂, and one is our slope through two measured rates. No barrier of a metal precursor, or on a nitride, was checked. As a rough test of energies, one molecule's ligand exchanges in r²SCAN+rVV10 released this share of a whole cycle's measured heat, which includes the film's condensation: 72% for Al₂O₃. These checks, and any counts of repeated searches, are from calculations in our DFT code, another code. On our DFT code's structures for 81 cases, VASP's barriers and energies differed from that code's by a mean 0.016 eV in r²SCAN+rVV10 (1.4% of their mean size), by 0.009 eV or less in HSE06-D3(BJ) and RPBE (under 1%), and by 0.031 eV in rev-vdW-DF2 (3%). In the 38 quickest of 64 cases that were repeated whole, r²SCAN+rVV10's values differed by a median 0.013 eV (1%). But three of those searches ended with another path or site, and had values up to fourfold, or 1.5 eV, apart. RPBE has no dispersion term, so can put a state that dispersion binds, as it does a large adsorbed molecule, far too high. The methods' agreement is therefore also counted without it."}], "members": [{"member": "α-cristobalite SiO₂(101) with 4.9 single silanols per nm²", "r²SCAN+rVV10": 1.42, "CCSD(T) on a cluster": 1.63, "HSE06-D3(BJ)": 1.45, "rev-vdW-DF2": 1.4, "RPBE": 1.56, "ωB97M-V on a cluster": 1.55}, {"member": "β-Si₃N₄(0001) with 6.0 NH₂ and 6.0 NH per nm²", "note": "Its own record lists a doubt.", "r²SCAN+rVV10": 1.66, "HSE06-D3(BJ)": 1.68, "rev-vdW-DF2": 1.63, "RPBE": 1.93}], "agreement": {"margin": 0.03, "all methods but CCSD(T) on a cluster and RPBE and ωB97M-V on a cluster": {"on_each_member's_sign": {"agree": 2, "disagree": 0}, "on_each_pair's_order": {"agree": 1, "disagree": 0}}, "all methods": {"on_each_member's_sign": {"agree": 2, "disagree": 0}, "on_each_pair's_order": {"agree": 1, "disagree": 0}}, "HSE06-D3(BJ) against r²SCAN+rVV10": {"on_each_member's_sign": {"agree": 2, "disagree": 0}, "on_each_pair's_order": {"agree": 1, "disagree": 0}, "mean_difference": 0.025, "mean_absolute_difference_as_percent_of_the_mean_size": 1.6, "mean_absolute_difference_in_changes_between_members_as_percent_of_their_mean_size": 4.2}, "rev-vdW-DF2 against r²SCAN+rVV10": {"on_each_member's_sign": {"agree": 2, "disagree": 0}, "on_each_pair's_order": {"agree": 1, "disagree": 0}, "mean_difference": -0.025, "mean_absolute_difference_as_percent_of_the_mean_size": 1.6, "mean_absolute_difference_in_changes_between_members_as_percent_of_their_mean_size": 4.2}, "RPBE against r²SCAN+rVV10": {"on_each_member's_sign": {"agree": 2, "disagree": 0}, "on_each_pair's_order": {"agree": 1, "disagree": 0}, "mean_difference": 0.205, "mean_absolute_difference_as_percent_of_the_mean_size": 13.3, "mean_absolute_difference_in_changes_between_members_as_percent_of_their_mean_size": 54.2}}}, {"quantity": "the largest rise on the whole way from the reactants to the products, any desorption included, in eV", "methods_and_checks": [{"for": ["α-cristobalite SiO₂(101) with 4.9 single silanols per nm²"], "about": "Plane-wave PAW DFT on slabs in VASP 6.6.1, with no zero-point terms. A learned potential proposed the structures, r²SCAN+rVV10 converged them, and any other method is a single point on those. This sort of step missed our check against measurements. Against 4 measured apparent activation energies, of silanes with silica's OH and of water with Al–CH₃, with zero-point terms added, r²SCAN+rVV10 was off by 0.27 eV on average (31% of their mean size), and too low in 2. On the same structures the error was 0.26 eV (30%) in HSE06-D3(BJ), 0.28 eV (33%) in rev-vdW-DF2, 0.48 eV (56%) in RPBE. Of 5 differences over 0.3 eV between those cases, r²SCAN+rVV10 had the right sign in 3, and was off by 0.45 eV (55%) on average. One reference was measured in supercritical CO₂, and one is our slope through two measured rates. No barrier of a metal precursor, or on a nitride, was checked. As a rough test of energies, one molecule's ligand exchanges in r²SCAN+rVV10 released this share of a whole cycle's measured heat, which includes the film's condensation: 72% for Al₂O₃. These checks, and any counts of repeated searches, are from calculations in our DFT code, another code. On our DFT code's structures for 81 cases, VASP's barriers and energies differed from that code's by a mean 0.016 eV in r²SCAN+rVV10 (1.4% of their mean size), by 0.009 eV or less in HSE06-D3(BJ) and RPBE (under 1%), and by 0.031 eV in rev-vdW-DF2 (3%). In the 38 quickest of 64 cases that were repeated whole, r²SCAN+rVV10's values differed by a median 0.013 eV (1%). But three of those searches ended with another path or site, and had values up to fourfold, or 1.5 eV, apart. RPBE has no dispersion term, so can put a state that dispersion binds, as it does a large adsorbed molecule, far too high. The methods' agreement is therefore also counted without it. A value “on a cluster” is a hybrid's on the slab, corrected to the named method on a cluster that is cut from it, and so isn't independent of that hybrid's."}, {"for": ["β-Si₃N₄(0001) with 6.0 NH₂ and 6.0 NH per nm²"], "about": "Plane-wave PAW DFT on slabs in VASP 6.6.1, with no zero-point terms. A learned potential proposed the structures, r²SCAN+rVV10 converged them, and any other method is a single point on those. This sort of step missed our check against measurements. Against 4 measured apparent activation energies, of silanes with silica's OH and of water with Al–CH₃, with zero-point terms added, r²SCAN+rVV10 was off by 0.27 eV on average (31% of their mean size), and too low in 2. On the same structures the error was 0.26 eV (30%) in HSE06-D3(BJ), 0.28 eV (33%) in rev-vdW-DF2, 0.48 eV (56%) in RPBE. Of 5 differences over 0.3 eV between those cases, r²SCAN+rVV10 had the right sign in 3, and was off by 0.45 eV (55%) on average. One reference was measured in supercritical CO₂, and one is our slope through two measured rates. No barrier of a metal precursor, or on a nitride, was checked. As a rough test of energies, one molecule's ligand exchanges in r²SCAN+rVV10 released this share of a whole cycle's measured heat, which includes the film's condensation: 72% for Al₂O₃. These checks, and any counts of repeated searches, are from calculations in our DFT code, another code. On our DFT code's structures for 81 cases, VASP's barriers and energies differed from that code's by a mean 0.016 eV in r²SCAN+rVV10 (1.4% of their mean size), by 0.009 eV or less in HSE06-D3(BJ) and RPBE (under 1%), and by 0.031 eV in rev-vdW-DF2 (3%). In the 38 quickest of 64 cases that were repeated whole, r²SCAN+rVV10's values differed by a median 0.013 eV (1%). But three of those searches ended with another path or site, and had values up to fourfold, or 1.5 eV, apart. RPBE has no dispersion term, so can put a state that dispersion binds, as it does a large adsorbed molecule, far too high. The methods' agreement is therefore also counted without it."}], "members": [{"member": "α-cristobalite SiO₂(101) with 4.9 single silanols per nm²", "r²SCAN+rVV10": 1.42, "CCSD(T) on a cluster": 1.63, "HSE06-D3(BJ)": 1.45, "rev-vdW-DF2": 1.4, "RPBE": 1.56, "ωB97M-V on a cluster": 1.55}, {"member": "β-Si₃N₄(0001) with 6.0 NH₂ and 6.0 NH per nm²", "note": "Its own record lists a doubt.", "r²SCAN+rVV10": 1.66, "HSE06-D3(BJ)": 1.68, "rev-vdW-DF2": 1.63, "RPBE": 1.93}], "agreement": {"margin": 0.03, "all methods but CCSD(T) on a cluster and RPBE and ωB97M-V on a cluster": {"on_each_member's_sign": {"agree": 2, "disagree": 0}, "on_each_pair's_order": {"agree": 1, "disagree": 0}}, "all methods": {"on_each_member's_sign": {"agree": 2, "disagree": 0}, "on_each_pair's_order": {"agree": 1, "disagree": 0}}, "HSE06-D3(BJ) against r²SCAN+rVV10": {"on_each_member's_sign": {"agree": 2, "disagree": 0}, "on_each_pair's_order": {"agree": 1, "disagree": 0}, "mean_difference": 0.025, "mean_absolute_difference_as_percent_of_the_mean_size": 1.6, "mean_absolute_difference_in_changes_between_members_as_percent_of_their_mean_size": 4.2}, "rev-vdW-DF2 against r²SCAN+rVV10": {"on_each_member's_sign": {"agree": 2, "disagree": 0}, "on_each_pair's_order": {"agree": 1, "disagree": 0}, "mean_difference": -0.025, "mean_absolute_difference_as_percent_of_the_mean_size": 1.6, "mean_absolute_difference_in_changes_between_members_as_percent_of_their_mean_size": 4.2}, "RPBE against r²SCAN+rVV10": {"on_each_member's_sign": {"agree": 2, "disagree": 0}, "on_each_pair's_order": {"agree": 1, "disagree": 0}, "mean_difference": 0.205, "mean_absolute_difference_as_percent_of_the_mean_size": 13.3, "mean_absolute_difference_in_changes_between_members_as_percent_of_their_mean_size": 54.2}}}, {"quantity": "the saddle's energy from the gas, in eV", "methods_and_checks": [{"for": ["α-cristobalite SiO₂(101) with 4.9 single silanols per nm²"], "about": "Plane-wave PAW DFT on slabs in VASP 6.6.1, with no zero-point terms. A learned potential proposed the structures, r²SCAN+rVV10 converged them, and any other method is a single point on those. This sort of step missed our check against measurements. Against 4 measured apparent activation energies, of silanes with silica's OH and of water with Al–CH₃, with zero-point terms added, r²SCAN+rVV10 was off by 0.27 eV on average (31% of their mean size), and too low in 2. On the same structures the error was 0.26 eV (30%) in HSE06-D3(BJ), 0.28 eV (33%) in rev-vdW-DF2, 0.48 eV (56%) in RPBE. Of 5 differences over 0.3 eV between those cases, r²SCAN+rVV10 had the right sign in 3, and was off by 0.45 eV (55%) on average. One reference was measured in supercritical CO₂, and one is our slope through two measured rates. No barrier of a metal precursor, or on a nitride, was checked. As a rough test of energies, one molecule's ligand exchanges in r²SCAN+rVV10 released this share of a whole cycle's measured heat, which includes the film's condensation: 72% for Al₂O₃. These checks, and any counts of repeated searches, are from calculations in our DFT code, another code. On our DFT code's structures for 81 cases, VASP's barriers and energies differed from that code's by a mean 0.016 eV in r²SCAN+rVV10 (1.4% of their mean size), by 0.009 eV or less in HSE06-D3(BJ) and RPBE (under 1%), and by 0.031 eV in rev-vdW-DF2 (3%). In the 38 quickest of 64 cases that were repeated whole, r²SCAN+rVV10's values differed by a median 0.013 eV (1%). But three of those searches ended with another path or site, and had values up to fourfold, or 1.5 eV, apart. RPBE has no dispersion term, so can put a state that dispersion binds, as it does a large adsorbed molecule, far too high. The methods' agreement is therefore also counted without it. A value “on a cluster” is a hybrid's on the slab, corrected to the named method on a cluster that is cut from it, and so isn't independent of that hybrid's."}, {"for": ["β-Si₃N₄(0001) with 6.0 NH₂ and 6.0 NH per nm²"], "about": "Plane-wave PAW DFT on slabs in VASP 6.6.1, with no zero-point terms. A learned potential proposed the structures, r²SCAN+rVV10 converged them, and any other method is a single point on those. This sort of step missed our check against measurements. Against 4 measured apparent activation energies, of silanes with silica's OH and of water with Al–CH₃, with zero-point terms added, r²SCAN+rVV10 was off by 0.27 eV on average (31% of their mean size), and too low in 2. On the same structures the error was 0.26 eV (30%) in HSE06-D3(BJ), 0.28 eV (33%) in rev-vdW-DF2, 0.48 eV (56%) in RPBE. Of 5 differences over 0.3 eV between those cases, r²SCAN+rVV10 had the right sign in 3, and was off by 0.45 eV (55%) on average. One reference was measured in supercritical CO₂, and one is our slope through two measured rates. No barrier of a metal precursor, or on a nitride, was checked. As a rough test of energies, one molecule's ligand exchanges in r²SCAN+rVV10 released this share of a whole cycle's measured heat, which includes the film's condensation: 72% for Al₂O₃. These checks, and any counts of repeated searches, are from calculations in our DFT code, another code. On our DFT code's structures for 81 cases, VASP's barriers and energies differed from that code's by a mean 0.016 eV in r²SCAN+rVV10 (1.4% of their mean size), by 0.009 eV or less in HSE06-D3(BJ) and RPBE (under 1%), and by 0.031 eV in rev-vdW-DF2 (3%). In the 38 quickest of 64 cases that were repeated whole, r²SCAN+rVV10's values differed by a median 0.013 eV (1%). But three of those searches ended with another path or site, and had values up to fourfold, or 1.5 eV, apart. RPBE has no dispersion term, so can put a state that dispersion binds, as it does a large adsorbed molecule, far too high. The methods' agreement is therefore also counted without it."}], "members": [{"member": "α-cristobalite SiO₂(101) with 4.9 single silanols per nm²", "r²SCAN+rVV10": 0.64, "CCSD(T) on a cluster": 0.97, "HSE06-D3(BJ)": 0.71, "rev-vdW-DF2": 0.66, "RPBE": 1.22, "ωB97M-V on a cluster": 0.88}, {"member": "β-Si₃N₄(0001) with 6.0 NH₂ and 6.0 NH per nm²", "note": "Its own record lists a doubt.", "r²SCAN+rVV10": 1.37, "HSE06-D3(BJ)": 1.39, "rev-vdW-DF2": 1.36, "RPBE": 1.95}], "agreement": {"margin": 0.03, "all methods but CCSD(T) on a cluster and RPBE and ωB97M-V on a cluster": {"on_each_member's_sign": {"agree": 2, "disagree": 0}, "on_each_pair's_order": {"agree": 1, "disagree": 0}}, "all methods": {"on_each_member's_sign": {"agree": 2, "disagree": 0}, "on_each_pair's_order": {"agree": 1, "disagree": 0}}, "HSE06-D3(BJ) against r²SCAN+rVV10": {"on_each_member's_sign": {"agree": 2, "disagree": 0}, "on_each_pair's_order": {"agree": 1, "disagree": 0}, "mean_difference": 0.045, "mean_absolute_difference_as_percent_of_the_mean_size": 4.5, "mean_absolute_difference_in_changes_between_members_as_percent_of_their_mean_size": 6.8}, "rev-vdW-DF2 against r²SCAN+rVV10": {"on_each_member's_sign": {"agree": 2, "disagree": 0}, "on_each_pair's_order": {"agree": 1, "disagree": 0}, "mean_difference": 0.005, "mean_absolute_difference_as_percent_of_the_mean_size": 1.5, "mean_absolute_difference_in_changes_between_members_as_percent_of_their_mean_size": 4.1}, "RPBE against r²SCAN+rVV10": {"on_each_member's_sign": {"agree": 2, "disagree": 0}, "on_each_pair's_order": {"agree": 1, "disagree": 0}, "mean_difference": 0.58, "mean_absolute_difference_as_percent_of_the_mean_size": 57.7, "mean_absolute_difference_in_changes_between_members_as_percent_of_their_mean_size": 0.0}}}, {"quantity": "the adsorption energy, in eV", "methods_and_checks": [{"for": ["α-cristobalite SiO₂(101) with 4.9 single silanols per nm²"], "about": "Plane-wave PAW DFT on slabs in VASP 6.6.1, with no zero-point terms. A learned potential proposed the structures, r²SCAN+rVV10 converged them, and any other method is a single point on those. This sort of step missed our check against measurements. Against 4 measured apparent activation energies, of silanes with silica's OH and of water with Al–CH₃, with zero-point terms added, r²SCAN+rVV10 was off by 0.27 eV on average (31% of their mean size), and too low in 2. On the same structures the error was 0.26 eV (30%) in HSE06-D3(BJ), 0.28 eV (33%) in rev-vdW-DF2, 0.48 eV (56%) in RPBE. Of 5 differences over 0.3 eV between those cases, r²SCAN+rVV10 had the right sign in 3, and was off by 0.45 eV (55%) on average. One reference was measured in supercritical CO₂, and one is our slope through two measured rates. No barrier of a metal precursor, or on a nitride, was checked. As a rough test of energies, one molecule's ligand exchanges in r²SCAN+rVV10 released this share of a whole cycle's measured heat, which includes the film's condensation: 72% for Al₂O₃. These checks, and any counts of repeated searches, are from calculations in our DFT code, another code. On our DFT code's structures for 81 cases, VASP's barriers and energies differed from that code's by a mean 0.016 eV in r²SCAN+rVV10 (1.4% of their mean size), by 0.009 eV or less in HSE06-D3(BJ) and RPBE (under 1%), and by 0.031 eV in rev-vdW-DF2 (3%). In the 38 quickest of 64 cases that were repeated whole, r²SCAN+rVV10's values differed by a median 0.013 eV (1%). But three of those searches ended with another path or site, and had values up to fourfold, or 1.5 eV, apart. RPBE has no dispersion term, so can put a state that dispersion binds, as it does a large adsorbed molecule, far too high. The methods' agreement is therefore also counted without it. A value “on a cluster” is a hybrid's on the slab, corrected to the named method on a cluster that is cut from it, and so isn't independent of that hybrid's."}, {"for": ["β-Si₃N₄(0001) with 6.0 NH₂ and 6.0 NH per nm²"], "about": "Plane-wave PAW DFT on slabs in VASP 6.6.1, with no zero-point terms. A learned potential proposed the structures, r²SCAN+rVV10 converged them, and any other method is a single point on those. This sort of step missed our check against measurements. Against 4 measured apparent activation energies, of silanes with silica's OH and of water with Al–CH₃, with zero-point terms added, r²SCAN+rVV10 was off by 0.27 eV on average (31% of their mean size), and too low in 2. On the same structures the error was 0.26 eV (30%) in HSE06-D3(BJ), 0.28 eV (33%) in rev-vdW-DF2, 0.48 eV (56%) in RPBE. Of 5 differences over 0.3 eV between those cases, r²SCAN+rVV10 had the right sign in 3, and was off by 0.45 eV (55%) on average. One reference was measured in supercritical CO₂, and one is our slope through two measured rates. No barrier of a metal precursor, or on a nitride, was checked. As a rough test of energies, one molecule's ligand exchanges in r²SCAN+rVV10 released this share of a whole cycle's measured heat, which includes the film's condensation: 72% for Al₂O₃. These checks, and any counts of repeated searches, are from calculations in our DFT code, another code. On our DFT code's structures for 81 cases, VASP's barriers and energies differed from that code's by a mean 0.016 eV in r²SCAN+rVV10 (1.4% of their mean size), by 0.009 eV or less in HSE06-D3(BJ) and RPBE (under 1%), and by 0.031 eV in rev-vdW-DF2 (3%). In the 38 quickest of 64 cases that were repeated whole, r²SCAN+rVV10's values differed by a median 0.013 eV (1%). But three of those searches ended with another path or site, and had values up to fourfold, or 1.5 eV, apart. RPBE has no dispersion term, so can put a state that dispersion binds, as it does a large adsorbed molecule, far too high. The methods' agreement is therefore also counted without it."}], "members": [{"member": "α-cristobalite SiO₂(101) with 4.9 single silanols per nm²", "r²SCAN+rVV10": -0.77, "CCSD(T) on a cluster": -0.66, "HSE06-D3(BJ)": -0.74, "rev-vdW-DF2": -0.74, "RPBE": -0.34, "ωB97M-V on a cluster": -0.68}, {"member": "β-Si₃N₄(0001) with 6.0 NH₂ and 6.0 NH per nm²", "note": "Its own record lists a doubt.", "r²SCAN+rVV10": -0.29, "HSE06-D3(BJ)": -0.29, "rev-vdW-DF2": -0.27, "RPBE": 0.01}], "agreement": {"margin": 0.03, "all methods but CCSD(T) on a cluster and RPBE and ωB97M-V on a cluster": {"on_each_member's_sign": {"agree": 2, "disagree": 0}, "on_each_pair's_order": {"agree": 1, "disagree": 0}}, "all methods": {"on_each_member's_sign": {"agree": 1, "disagree": 0, "too_close_to_tell": 1}, "on_each_pair's_order": {"agree": 1, "disagree": 0}}, "HSE06-D3(BJ) against r²SCAN+rVV10": {"on_each_member's_sign": {"agree": 2, "disagree": 0}, "on_each_pair's_order": {"agree": 1, "disagree": 0}, "mean_difference": 0.015, "mean_absolute_difference_as_percent_of_the_mean_size": 2.8, "mean_absolute_difference_in_changes_between_members_as_percent_of_their_mean_size": 6.3}, "rev-vdW-DF2 against r²SCAN+rVV10": {"on_each_member's_sign": {"agree": 2, "disagree": 0}, "on_each_pair's_order": {"agree": 1, "disagree": 0}, "mean_difference": 0.025, "mean_absolute_difference_as_percent_of_the_mean_size": 4.7, "mean_absolute_difference_in_changes_between_members_as_percent_of_their_mean_size": 2.1}, "RPBE against r²SCAN+rVV10": {"on_each_member's_sign": {"agree": 1, "disagree": 0, "too_close_to_tell": 1}, "on_each_pair's_order": {"agree": 1, "disagree": 0}, "mean_difference": 0.365, "mean_absolute_difference_as_percent_of_the_mean_size": 68.9, "mean_absolute_difference_in_changes_between_members_as_percent_of_their_mean_size": 27.1}}}, {"quantity": "the reaction energy, in eV", "methods_and_checks": [{"for": ["α-cristobalite SiO₂(101) with 4.9 single silanols per nm²"], "about": "Plane-wave PAW DFT on slabs in VASP 6.6.1, with no zero-point terms. A learned potential proposed the structures, r²SCAN+rVV10 converged them, and any other method is a single point on those. This sort of step missed our check against measurements. Against 4 measured apparent activation energies, of silanes with silica's OH and of water with Al–CH₃, with zero-point terms added, r²SCAN+rVV10 was off by 0.27 eV on average (31% of their mean size), and too low in 2. On the same structures the error was 0.26 eV (30%) in HSE06-D3(BJ), 0.28 eV (33%) in rev-vdW-DF2, 0.48 eV (56%) in RPBE. Of 5 differences over 0.3 eV between those cases, r²SCAN+rVV10 had the right sign in 3, and was off by 0.45 eV (55%) on average. One reference was measured in supercritical CO₂, and one is our slope through two measured rates. No barrier of a metal precursor, or on a nitride, was checked. As a rough test of energies, one molecule's ligand exchanges in r²SCAN+rVV10 released this share of a whole cycle's measured heat, which includes the film's condensation: 72% for Al₂O₃. These checks, and any counts of repeated searches, are from calculations in our DFT code, another code. On our DFT code's structures for 81 cases, VASP's barriers and energies differed from that code's by a mean 0.016 eV in r²SCAN+rVV10 (1.4% of their mean size), by 0.009 eV or less in HSE06-D3(BJ) and RPBE (under 1%), and by 0.031 eV in rev-vdW-DF2 (3%). In the 38 quickest of 64 cases that were repeated whole, r²SCAN+rVV10's values differed by a median 0.013 eV (1%). But three of those searches ended with another path or site, and had values up to fourfold, or 1.5 eV, apart. RPBE has no dispersion term, so can put a state that dispersion binds, as it does a large adsorbed molecule, far too high. The methods' agreement is therefore also counted without it. A value “on a cluster” is a hybrid's on the slab, corrected to the named method on a cluster that is cut from it, and so isn't independent of that hybrid's."}, {"for": ["β-Si₃N₄(0001) with 6.0 NH₂ and 6.0 NH per nm²"], "about": "Plane-wave PAW DFT on slabs in VASP 6.6.1, with no zero-point terms. A learned potential proposed the structures, r²SCAN+rVV10 converged them, and any other method is a single point on those. This sort of step missed our check against measurements. Against 4 measured apparent activation energies, of silanes with silica's OH and of water with Al–CH₃, with zero-point terms added, r²SCAN+rVV10 was off by 0.27 eV on average (31% of their mean size), and too low in 2. On the same structures the error was 0.26 eV (30%) in HSE06-D3(BJ), 0.28 eV (33%) in rev-vdW-DF2, 0.48 eV (56%) in RPBE. Of 5 differences over 0.3 eV between those cases, r²SCAN+rVV10 had the right sign in 3, and was off by 0.45 eV (55%) on average. One reference was measured in supercritical CO₂, and one is our slope through two measured rates. No barrier of a metal precursor, or on a nitride, was checked. As a rough test of energies, one molecule's ligand exchanges in r²SCAN+rVV10 released this share of a whole cycle's measured heat, which includes the film's condensation: 72% for Al₂O₃. These checks, and any counts of repeated searches, are from calculations in our DFT code, another code. On our DFT code's structures for 81 cases, VASP's barriers and energies differed from that code's by a mean 0.016 eV in r²SCAN+rVV10 (1.4% of their mean size), by 0.009 eV or less in HSE06-D3(BJ) and RPBE (under 1%), and by 0.031 eV in rev-vdW-DF2 (3%). In the 38 quickest of 64 cases that were repeated whole, r²SCAN+rVV10's values differed by a median 0.013 eV (1%). But three of those searches ended with another path or site, and had values up to fourfold, or 1.5 eV, apart. RPBE has no dispersion term, so can put a state that dispersion binds, as it does a large adsorbed molecule, far too high. The methods' agreement is therefore also counted without it."}], "members": [{"member": "α-cristobalite SiO₂(101) with 4.9 single silanols per nm²", "r²SCAN+rVV10": -0.94, "CCSD(T) on a cluster": -0.85, "HSE06-D3(BJ)": -0.84, "rev-vdW-DF2": -0.91, "RPBE": -0.61, "ωB97M-V on a cluster": -0.86}, {"member": "β-Si₃N₄(0001) with 6.0 NH₂ and 6.0 NH per nm²", "note": "Its own record lists a doubt.", "r²SCAN+rVV10": -0.48, "HSE06-D3(BJ)": -0.38, "rev-vdW-DF2": -0.44, "RPBE": -0.15}], "agreement": {"margin": 0.03, "all methods but CCSD(T) on a cluster and RPBE and ωB97M-V on a cluster": {"on_each_member's_sign": {"agree": 2, "disagree": 0}, "on_each_pair's_order": {"agree": 1, "disagree": 0}}, "all methods": {"on_each_member's_sign": {"agree": 2, "disagree": 0}, "on_each_pair's_order": {"agree": 1, "disagree": 0}}, "HSE06-D3(BJ) against r²SCAN+rVV10": {"on_each_member's_sign": {"agree": 2, "disagree": 0}, "on_each_pair's_order": {"agree": 1, "disagree": 0}, "mean_difference": 0.1, "mean_absolute_difference_as_percent_of_the_mean_size": 14.1, "mean_absolute_difference_in_changes_between_members_as_percent_of_their_mean_size": 0.0}, "rev-vdW-DF2 against r²SCAN+rVV10": {"on_each_member's_sign": {"agree": 2, "disagree": 0}, "on_each_pair's_order": {"agree": 1, "disagree": 0}, "mean_difference": 0.035, "mean_absolute_difference_as_percent_of_the_mean_size": 4.9, "mean_absolute_difference_in_changes_between_members_as_percent_of_their_mean_size": 2.2}, "RPBE against r²SCAN+rVV10": {"on_each_member's_sign": {"agree": 2, "disagree": 0}, "on_each_pair's_order": {"agree": 1, "disagree": 0}, "mean_difference": 0.33, "mean_absolute_difference_as_percent_of_the_mean_size": 46.5, "mean_absolute_difference_in_changes_between_members_as_percent_of_their_mean_size": 0.0}}}]}